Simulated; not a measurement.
{"formula": "NaCaPuBr6", "space_group": "P-31c", "property": "relaxed structure and formation energy", "method": {"name": "r²SCAN+rVV10", "program": "dft", "known_error": "On compounds of Pa to Cm in our tests, with or without rVV10, it missed over 50 measured formation enthalpies by 0.07 to 0.08 eV per atom and 147 volumes by 2.2% on average."}, "notes": ["A learned potential took the relaxation's first steps, and DFT finished it. No distortion of lower symmetry was looked for, except any that an order of spins or orbitals brings, so the crystal may be unstable against one.", "The values with spin–orbit coupling rest on a further run, with no atom moved and the spins started along c. All the others leave it out. With Pa to Cm we haven't tested the coupling's effect on the formation energy against measurement, and it can differ much between functionals and between programs.", "The hull is built from a list of measured and predicted phases of these elements, in the same method. Most of those were relaxed by a learned potential and then loosely by DFT, which in a few left the potential's cell as it was.", "In our tests the cohesive energies of Th to Cm missed by up to 1 eV per atom.", "The density takes Pu's mass number as 244.", "The formation energy is relative to bcc Na, fcc Ca, distorted δ-Pu (not its usual form, antiferromagnetic in r²SCAN+rVV10, unlike the real metal) and solid Br₂.", "Our list of phases has no other structure of this formula, so none was compared.", "A partly filled 5f shell has several states in r²SCAN, and a calculation can end in one that is up to 0.1 eV per atom above the lowest, with another gap and another ranking of the magnetic orders.", "The moments on plutonium are the spins alone, without the orbital moment, which opposes the spin and is usually as large or larger. The real moments on plutonium, and their order, may be quite different, or they may vanish. With five 5f electrons plutonium's real moment is about 1 μB at most, and with six it is zero, so a larger spin here doesn't mean a larger real moment.", "Plutonium has no stable isotope, so this crystal is radioactive.", "With spin–orbit coupling a gap in r²SCAN+rVV10 is usually too narrow, so it needn't be nearer the real one than the gap without.", "r²SCAN+rVV10 can choose the wrong magnetic order, or give one to a crystal that really has none."], "caution": "Some of these results are doubtful; see the notes after them.", "values": {"formation_energy_eV_per_atom": -2.006, "energy_above_hull_meV_per_atom": 21, "cohesive_energy_eV_per_atom": 3.78, "band_gap_eV": 1.1, "gap_is_direct": true, "least_direct_gap_eV": 1.1, "density_g_per_cm3": 4.44, "volume_Å3_per_atom": 32.7, "magnetic_order": "ferromagnetic", "kind_of_order_is_decided_in_this_method": false, "net_moment_μB_per_formula_unit": 5.0, "formation_energy_with_spin_orbit_eV_per_atom": -1.991, "band_gap_with_spin_orbit_eV": 0.95, "dimensions_of_bonding": 3, "is_polar": false, "nearest_neighbours_Å": {"Pu–Br": 2.87, "Ca–Br": 2.88, "Na–Br": 2.98}, "neighbours": {"Na": "6 Br at 2.98 Å [NaBr₆ octahedron, angles 86 to 94°]", "Ca": "6 Br at 2.88 Å [CaBr₆ octahedron, angles 86 to 92°]", "Pu": "6 Br at 2.87 Å [PuBr₆ octahedron, angles 86 to 92°]", "Br": "1 Pu at 2.87 Å, 1 Ca at 2.88 Å and 1 Na at 2.98 Å"}, "lowest_mixture_of_other_formulas": [{"formula": "PuBr3", "space_group": "C2/m", "share_of_atoms": 0.444, "formation_energy_eV_per_atom": -1.936, "structure_is_from": "the Materials Project"}, {"formula": "CaBr2", "space_group": "R-3m", "share_of_atoms": 0.333, "formation_energy_eV_per_atom": -2.298, "structure_is_from": "Alexandria"}, {"formula": "NaBr", "space_group": "Fm-3m", "share_of_atoms": 0.222, "formation_energy_eV_per_atom": -1.8, "structure_is_from": "the Materials Project"}], "energy_above_that_mixture_meV_per_atom": 21}, "structure": {"cell": {"a": 7.295, "c": 12.773}, "sites": [["Na", "2b", 0, 0, 0], ["Ca", "2c", "1/3", "2/3", 0.25], ["Pu", "2d", "2/3", "1/3", 0.25], ["Br", "12i", 0.0004, 0.3449, 0.6248]], "relaxed_in": "r²SCAN+rVV10", "before_relaxation": {"source": "a calculated one from the Alexandria database", "space_group": "P-31c", "cell": {"a": 7.427, "c": 13.241}, "sites": [["Na", "2b", 0, 0, 0], ["Ca", "2c", "1/3", "2/3", 0.25], ["Pu", "2d", "2/3", "1/3", 0.25], ["Br", "12i", 0.0028, 0.3501, 0.6291]]}}, "notes_on_the_results": {"notes": ["Through its 6 Br, Na shares corners with 6 Ca and 6 Pu. Through its 6 Br, Ca shares edges with 3 Pu, and corners with 6 Na. Through its 6 Br, Pu shares edges with 3 Ca, and corners with 6 Na.", "The CaBr₂ in the mixture lies 7 meV per atom below a measured form, which is in space group Pnnm (COD 4031227).", "The magnetic order is undecided, since the lowest states are too close to rank with confidence. The spins lie 7.3 Å or more apart and hardly couple, so they would be paramagnetic at all but the lowest temperatures.", "A distortion to a lower symmetry strains the crystal by up to 0.5%, which is averaged out in the structure that is given.", "The band gap is direct, at M. Both edges of the gap belong to the majority spin. The valence bands are as high at L, to within 0.01 eV. r²SCAN puts the filled 5f levels of plutonium too high and the empty ones too low, so the real gap may be much wider than r²SCAN's, as it was by 1.5 to 2 eV in our tests of three dioxides."]}, "run_times": {"relaxation_and_ground_state": ["The learned potential PET-OMat, first guess at the structure, which DFT may not use (18 atoms): 7 s on 4 vCPUs (AMD EPYC).", "r²SCAN+rVV10 single point (18 atoms, 18 k-points, spin-polarised): 2.4 min on 4 vCPUs (Intel Xeon).", "r²SCAN+rVV10 single point, 21 runs (spin-polarised): from 26 s (18 atoms, 4×4×4 k-mesh, light settings) to 4.3 min (36 atoms, 45 k-points) on 16 vCPUs (Intel Xeon), summing to 34 min.", "r²SCAN+rVV10 relaxation, 3 runs (spin-polarised): from 3.9 min (18 atoms, 75 k-points, 6 steps) to 6.1 min (36 atoms, 8 k-points, 5 steps) on 16 vCPUs (Intel Xeon), summing to 15 min.", "r²SCAN+rVV10 single point with band energies, 3 runs (18 atoms, spin-polarised): from 94 s (12 k-points, bands at 14 k-points) to 2.6 min (60 k-points, bands at 58 k-points) on 16 vCPUs (Intel Xeon), summing to 6.0 min.", "r²SCAN+rVV10+SOC single point with band energies, 2 runs (18 atoms, 12 k-points): 6.7 min (bands at 14 k-points) and 45 min (with a search for the band edges over many further k-points) on 16 vCPUs (Intel Xeon).", "Together these used 29 vCPU-hours."]}}